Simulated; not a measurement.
{"formula": "CaTe2O5", "space_group": "Pbcn", "property": "lattice thermal conductivity", "of": {"temperature_K": 300}, "method": {"name": "the phonons' Boltzmann equation with three-phonon, four-phonon and isotope scattering, and wave-like tunnelling between branches, on forces from r²SCAN", "program": "The DFT code, phono3py 4.13 and FourPhonon 1.3, with our own scripts for the force constants", "known_error": "In our test of r²SCAN near 300 K on 44 crystals that are bonded in three dimensions, it lay typically 13% above single crystals' measured values and 50% above polycrystals', and one in ten was off by a factor of 2."}, "notes": ["The crystal is taken as perfectly ordered, and any mixing of its elements on one kind of site, as in a solid solution, would usually lower the conductivity, and greatly if their masses differ widely.", "The conductivity is a mean over directions, for the perfect lattice as it is at 0 K, whether or not that survives to this temperature.", "The force constants were fitted to the forces in 46 randomly displaced supercells, with Born charges found by perturbation theory with r²SCAN.", "The strongest bonds set the cubic forces' share, which says little of a loosely held atom.", "The carriers' medians are weighted by the heat that each mode carries, and that of the free path needn't be the product of the other two. These medians follow whichever modes still carry the heat, so more scattering can raise them.", "Branches are counted from the lowest at each wavevector.", "The phonons' mesh has 147 wavevectors, and a listed mode's share of the heat is that of all its equivalent wavevectors together. The modes nearest Γ also stand for the longer waves that the mesh misses, so their shares, and those of the lowest frequencies, depend on the mesh. The four-phonon rates are sampled at random, so the lifetime and share of a mode that is scattered mostly that way can be far off.", "Tunnelling between branches is in the conductivity, and is left out of the shares of the heat and of the medians.", "An element's sites are numbered in the order in which the structure lists them.", "Wavevectors q are in the reciprocal axes of the conventional cell.", "The values leave out spin–orbit coupling.", "The remaining notes are on the crystal's structure and ground state.", "The gap in r²SCAN is typically 20 to 30% too narrow, by our tests."], "structure": {"cell": {"a": 7.443, "b": 11.475, "c": 6.545}, "sites": [["Ca", "4c", 0, 0.057, 0.25], ["Te", "8d", 0.1276, 0.3415, 0.0295], ["O", "4c", 0, 0.4262, 0.25], ["O", "8d", 0.1654, 0.0699, 0.5503], ["O", "8d", 0.1962, 0.2145, 0.1856]], "relaxed_in": "r²SCAN", "starting_structure": "a calculated one from the Alexandria database"}, "values": {"conductivity_W_per_m_K": 1.3, "conductivity_by_axis_W_per_m_K": {"a": 1.6, "b": 0.94, "c": 1.4}, "isotopically_pure_conductivity_W_per_m_K": 1.3, "conductivity_in_100_nm_grains_W_per_m_K": 1.1, "conductivity_by_axis_within_one_100_nm_grain_W_per_m_K": {"a": 1.3, "b": 0.87, "c": 1.2}, "frequency_below_which_heat_is_carried_in_100_nm_grains_cm-1": {"50%": 44, "90%": 247}, "percent_of_heat_by_the_lowest_three_branches_in_100_nm_grains": 45, "lattice_thermal_diffusivity_mm2_per_s": 0.69, "isochoric_heat_capacity_MJ_per_m3_K": 1.88, "heat_carriers": {"median_free_path_nm": 7.9, "median_speed_km_per_s": 1.6, "median_lifetime_ps": 5.3, "percent_of_heat_capacity_that_carries_half_the_heat": 1.4}, "frequency_below_which_heat_is_carried_cm-1": {"50%": 39, "90%": 226}, "percent_of_heat_by_frequency_cm-1": {"0 to 50": 61, "50 to 100": 17, "100 to 150": 5, "150 to 200": 6, "200 to 250": 3, "250 to 300": 3, "300 to 350": 1, "over 350": 4}, "percent_of_heat_by_branch": {"1": 24, "2": 15, "3": 13, "4": 3, "5": 6, "6": 2, "7 to 96": 36}, "modes_that_carry_the_most_heat": [{"branch": 3, "at": "q = (1/7, 0, 0)", "equivalent_wavevectors": 2, "frequency_cm-1": 25, "speed_km_per_s": 3.8, "lifetime_ps": 23, "percent_of_heat": 4.6}, {"branch": 3, "at": "q = (0, 0, 1/7)", "equivalent_wavevectors": 2, "frequency_cm-1": 25, "speed_km_per_s": 2.9, "lifetime_ps": 22, "percent_of_heat": 3.2}, {"branch": 2, "at": "q = (1/7, 0, 1/7)", "equivalent_wavevectors": 4, "frequency_cm-1": 21, "speed_km_per_s": 2.3, "lifetime_ps": 21, "percent_of_heat": 3.2}, {"branch": 5, "at": "q = (0, 1/3, 0)", "equivalent_wavevectors": 2, "frequency_cm-1": 39, "speed_km_per_s": 3.6, "lifetime_ps": 8.5, "percent_of_heat": 2.9}, {"branch": 1, "at": "q = (0, 0, 1/7)", "equivalent_wavevectors": 2, "frequency_cm-1": 14, "speed_km_per_s": 1.9, "lifetime_ps": 38, "percent_of_heat": 2.4}, {"branch": 2, "at": "q = (1/7, 0, 0)", "equivalent_wavevectors": 2, "frequency_cm-1": 17, "speed_km_per_s": 2.3, "lifetime_ps": 31, "percent_of_heat": 2.3}, {"branch": 1, "at": "q = (1/7, 0, 0)", "equivalent_wavevectors": 2, "frequency_cm-1": 13, "speed_km_per_s": 2.5, "lifetime_ps": 26, "percent_of_heat": 2.2}, {"branch": 1, "at": "q = (0, 1/3, 1/7)", "equivalent_wavevectors": 4, "frequency_cm-1": 25, "speed_km_per_s": 2.0, "lifetime_ps": 15, "percent_of_heat": 2.2}], "heat_capacity_weighted_anharmonic_linewidth_percent_of_frequency": 3.3, "cubic_forces_at_classical_thermal_displacements_percent_of_harmonic": 17, "four_phonon_percent_of_heat_carrying_phonons_scattering": 20, "tunnelling_percent_of_conductivity": 25}, "ground_state": {"method": "r²SCAN", "program": "dft", "energy_above_hull_meV_per_atom": 28, "magnetic_order": "none"}, "notes_on_the_results": {"notes": ["The conductivity would be 21% higher without four-phonon scattering, and unchanged in the relaxation-time approximation.", "Our own correction for the longest sound waves, which phono3py's mesh samples poorly, gives 9% of the conductivity.", "The grains' walls are taken to scatter every phonon. The conductivity in grains includes 0.33 W/(m K) of tunnelling, which was calculated again with the walls' scattering added to the modes' widths. The values by axis within one grain include tunnelling.", "Tunnelling isn't calculated again for the mean values without four-phonon scattering and with one isotope of each element, but is held at 0.33 W/(m K).", "By the fitted force constants, the lowest optical mode at Γ is 17 cm⁻¹, moving the atoms mostly along c, with 75% of its kinetic energy on Te and 21% on O (12% on O1); and the lowest mode of the waves that double the cell, at q = (0, 1/2, 0), is 20 cm⁻¹, moving the atoms mostly along c, with 74% of its kinetic energy on Te and 18% on O. Under 40 cm⁻¹ the fit can be off by tens of cm⁻¹, and can hide a weak instability. A mode can be low because its atoms are heavy, so these shares needn't show which atom is held most loosely.", "A separate calculation of its harmonic spectrum, by frozen waves, found no imaginary mode at its own wavevectors.", "The remaining notes are on the crystal's structure and ground state.", "The crystal lies 28 meV per atom above another structure of this formula, a measured one (COD 2016767) in space group P2_1/c."]}, "run_times": {"this_property": ["Drawing of randomly displaced supercells: 2 s on 4 vCPUs (Intel Xeon).", "r²SCAN single point, 50 runs: from 6 s (96 atoms, 2 k-points) to 88 s (160 atoms, 4 k-points) on 16 vCPUs, summing to 20 min.", "r²SCAN DFPT permittivity and Born charges with their ground state (32 atoms, 18 k-points, further k-points of its own for the field's response): 35 s on 16 vCPUs (AMD EPYC).", "phono3py and FourPhonon, phonon Boltzmann transport with three-phonon scattering and randomly sampled four-phonon processes, after a fit of force constants to given forces (32 atoms, 147 three-phonon q-points): 5.4 min on 16 vCPUs (Intel Xeon).", "Together these used 6.8 vCPU-hours."]}}